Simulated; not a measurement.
{"formula": "Ge2TeSe", "space_group": "Pm", "property": "surface energy and work function", "of": {"face": "(1 0 0)", "terminations": ["half a plane of Te, with Ge at 1.95 Å beneath it as cut", "half a plane of Te, with Ge at 0.33 Å beneath it as cut"]}, "method": {"name": "r²SCAN+rVV10 on a slab", "program": "dft", "known_error": "In our r²SCAN tests, work functions were 0.2 eV too low on average and up to 0.7 (37 faces of 16 crystals), and five elements' mean surface energies within 21% of measurement; compounds' are untested."}, "notes": ["The surface stress is rough: in our test on one face of a metal, it went from 0.8 to 1.9 N/m with the mesh and the thickness.", "The cut leaves half of one plane on each side, and a face that ends in a whole plane can have very different values.", "The slab's two sides differ, so its energy and stress are their means, and any pair of numbers is in the order of the terminations.", "The slab is bare and stoichiometric. A learned potential (PET-OMat) chose its cut and starting positions, from which r²SCAN+rVV10 relaxed it, with its middle held. A reconstruction may have been missed, and no other thickness was tried.", "The values leave out spin–orbit coupling."], "caution": "The crystal's structure or ground state is in some doubt; see the notes after the results.", "values": {"mean_surface_energy_J_per_m2": 0.53, "work_function_eV": [5.31, 4.48], "mean_tensile_surface_stress_averaged_over_directions_N_per_m": 0.9, "outer_atoms_move_out_from_slab_middle_A": [{"Te": -0.03}, {"Te": 0.1}]}, "structure": {"cell": {"a": 4.276, "b": 4.045, "c": 5.91, "beta": 94.32}, "sites": [["Ge", "1a", 0, 0, 0], ["Ge", "1b", 0.4645, 0.5, 0.4688], ["Te", "1a", 0.9223, 0, 0.5162], ["Se", "1b", 0.3965, 0.5, 0.03]], "relaxed_in": "r²SCAN+rVV10", "starting_structure": "an ordered model of a disordered alloy, made by putting other elements into a structure from the Materials Project or the Crystallography Open Database and relaxing it with the learned potential PET-OMat", "slab": {"atoms": 32, "thickness_A": 17.1, "surface_cell": {"a": 7.16, "b": 7.16, "gamma": 68.8}}}, "ground_state": {"method": "r²SCAN+rVV10", "program": "dft", "energy_above_hull_meV_per_atom": 58, "magnetic_order": "none"}, "notes_on_the_results": {"notes": ["The cut breaks 12.6 Ge–Te (2.81 to 3.10 Å) bonds per nm², besides 8.4 Ge–Se (3.29 Å) contacts, for the two new faces together.", "Another cut of this face gives 0.56 J/m², as the mean of its two sides.", "The remaining notes are on the crystal's structure and ground state.", "The ground state's bands, in r²SCAN+rVV10, touch or overlap only slightly, and that functional can close a real gap."]}, "run_times": {"this_property": ["The learned potential PET-OMat, first guess at the structure, which DFT may not use (4 atoms): 9 s on 4 vCPUs (AMD EPYC).", "The learned potential PET-OMat, screening and relaxations of candidate slabs, 3 runs (at most 128 atoms): from 35 s (1 face) to 91 s (13 faces) on 16 vCPUs (Intel Xeon), summing to 2.7 min.", "r²SCAN+rVV10 relaxation in a fixed cell, 6 runs (cell with vacuum): from 29 s (12 atoms, 81 k-points, 8 steps) to 1.9 min (32 atoms, 35 k-points, 5 steps) on 16 vCPUs (AMD EPYC), summing to 7.5 min.", "r²SCAN+rVV10 single point, 10 runs: from 16 s (12 atoms, 182 k-points, cell with vacuum) to 95 s (32 atoms, 70 k-points, cell with vacuum) on 16 vCPUs (AMD EPYC), summing to 7.1 min.", "r²SCAN+rVV10 single point with band energies, 2 runs (32 atoms, 70 k-points, bands at 29 k-points, cell with vacuum): 98 s to 2.2 min each on 16 vCPUs (AMD EPYC).", "Together these used 5.6 vCPU-hours.", "These runs were for 6 cuts of its faces together."]}}